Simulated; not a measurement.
{"formula": "Ni12Sn3Sb", "space_group": "P4/mmm", "property": "Mössbauer parameters", "of": {"nucleus": "121Sb"}, "method": {"name": "r²SCAN", "program": "dft", "known_error": "In our tests its isomer shifts missed 16 measured ones by 0.5 mm/s on average, and its quadrupole couplings missed 83 measured ones of various elements, three of them Sb's, by 10% in the median."}, "notes": ["The parameters are for atoms at rest. Velocities are for the γ ray of 37.13 keV. The coupling is eQVzz, for the ground level's tabulated quadrupole moment Q of −543 mb (Stone, IAEA, INDC(NDS)-0833, 2021).", "The isomer shift is against InSb, from the density at the nucleus by a straight line that is fitted to the measured shifts of 16 sites. In our tests that line put InSb itself at +0.47 mm/s, and not at zero. How well it ranks similar crystals hasn't been tested.", "Spin–orbit coupling is left out, which can move the gradients at and beside Sn and Sb. In our tests it moved some heavy elements' by next to nothing, and Bi's in Bi₂Se₃ by over half."], "caution": "Some of these results are doubtful; see the notes after them.", "structure": {"cell": {"a": 3.689, "c": 14.746}, "sites": [["Ni", "1a", 0, 0, 0], ["Ni", "1b", 0, 0, 0.5], ["Ni", "2g", 0, 0, 0.2514], ["Ni", "4i", 0, 0.5, 0.1251], ["Ni", "4i", 0, 0.5, 0.3761], ["Sn", "1c", 0.5, 0.5, 0], ["Sn", "2h", 0.5, 0.5, 0.2491], ["Sb", "1d", 0.5, 0.5, 0.5]], "relaxed_in": "r²SCAN", "starting_structure": "a calculated one from the Alexandria database"}, "values": {"sites": {"Sb": {"isomer_shift_mm_per_s": 2.9, "quadrupole_coupling_mm_per_s": -0.16, "Vzz_1e21_V_per_m2": 0.37, "asymmetry": 0, "Vzz_axis": "along c"}}}, "ground_state": {"method": "r²SCAN", "program": "dft", "energy_above_hull_meV_per_atom": 5, "magnetic_order": "none"}, "notes_on_the_results": {"notes": ["At Sb, a coarser mesh of k-points changes the quadrupole coupling by 0.01 mm/s.", "By Löwdin's projections, Sb's valence shell holds 1.61 s and 3.56 p electrons, of which the p orbital along the axis of Vzz holds 1.18 electrons, and the two across it 1.19 each on average. These counts move charge from anions to cations, so they compare only between sites with like neighbours, and to about 0.03 electron. In our tests an imbalance of under 0.2 electron followed the gradient poorly. In a few test crystals an s electron was worth about −19 mm/s of shift, and a p electron +1."]}, "run_times": {"this_property": ["r²SCAN single point with electric field gradients (16 atoms, 864 k-points): 23 s on 16 vCPUs (AMD EPYC).", "r²SCAN single point with electric field gradients (16 atoms, 484 k-points): 42 s on 4 vCPUs (AMD EPYC).", "r²SCAN single point (16 atoms, 1,014 k-points): 34 s on 16 vCPUs (AMD EPYC).", "Together these used 18 vCPU-minutes."]}}